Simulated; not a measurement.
{"formula": "Zr3Al", "space_group": "Pm-3m", "property": "relaxed structure and ground state", "method": {"name": "vdW-DF3-opt2", "program": "VASP 6.6.1", "in_general": "The crystal is relaxed with density functional theory in VASP, a plane-wave PAW code, using vdW-DF3-opt2, a nonlocal van der Waals functional, with spin. DFT starts from a learned potential's guess (PET-MAD or PET-OMat) where that lies near the starting structure, and from the starting structure too where the guess goes far. A few collinear magnetic orders are tried wherever a moment survives, and the relaxation keeps the starting symmetry unless such an order lowers it. All this is at 0 K, for perfectly ordered crystals, without zero-point energy, spin–orbit coupling or a Hubbard U. VASP gives the energies, forces and stresses, and our own optimiser moves the atoms and the cell, with the stress corrected for the finite cutoff."}, "structure": {"cell": {"a": 4.349}, "sites": [["Zr", "3c", 0, 0.5, 0.5], ["Al", "1a", 0, 0, 0]], "relaxed_in": "vdW-DF3-opt2", "starting_structure": "a calculated one from the Materials Project", "before_relaxation": {"space_group": "Pm-3m", "cell": {"a": 4.377}, "sites": [["Zr", "3c", 0, 0.5, 0.5], ["Al", "1a", 0, 0, 0]]}}, "values": {"volume_Å3_per_atom": 20.57, "density_g_per_cm3": 6.07, "formation_energy_eV_per_atom": -0.314, "band_gap_eV": 0.0, "magnetic_order": "none"}, "notes_on_the_results": {"notes": ["Relaxed Zr₃Al: space group Pm-3m, 4 atoms in the primitive cell, 20.57 Å³ per atom, 6.07 g/cm³", "Neighbours: Zr has 8 Zr at 3.08 Å and 4 Al at 3.08 Å [cuboctahedron]. Al has 12 Zr at 3.08 Å [cuboctahedron].", "Formation energy: −0.314 eV per atom, from hcp Zr (space group P6_3/mmc) and fcc Al (space group Fm-3m).", "Magnetism: no moments. No lower state came from starting with parallel or opposed spins.", "Band gap (vdW-DF3-opt2): none, so it is a metal. The density of states at the Fermi level, averaged over about 0.1 eV, is 0.66 per eV per atom."]}, "run_times": {"this_calculation": ["VASP, vdW-DF3-opt2 single point, 8 runs (light settings): from 16 s (4 atoms, 250 k-points) to 78 s (8 atoms, 216 k-points, spin-polarised) on 16 vCPUs, summing to 5.0 min.", "The learned potential PET-OMat, finite-difference Hessian to precondition DFT's relaxation, 2 runs (4 atoms): 9 to 11 s each on 4 vCPUs (AMD EPYC).", "VASP, vdW-DF3-opt2 relaxation, 2 runs (4 atoms): 63 s (256 k-points, 4 steps) and 72 s (1,372 k-points, 3 steps) on 16 vCPUs.", "VASP, vdW-DF3-opt2 single point with band energies (4 atoms, 9×9×9 k-mesh, bands at 68 k-points): 30 s on 16 vCPUs (AMD EPYC).", "Together these used 2.1 vCPU-hours."]}}